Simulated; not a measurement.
{"formula": "KNa2CuF6", "space_group": "P2_1/c", "property": "refractive index and optical absorption", "method": {"name": "r²SCAN by independent particles, moved to HSE06's gap, without excitons, local fields, phonons or spin–orbit coupling", "program": "dft", "known_error": "We have no test on magnets, and in our tests on 54 other crystals with direct gaps over 1.2 eV, it missed the refractive index measured below the gap by 3% on average."}, "notes": ["In a magnet one shift for all transitions is crude, and those within an ion's own shell, which colour many such crystals, are missing.", "The onsets share the error of HSE06's gap. In our tests on 44 magnetic insulators of 3d metals, HSE06 missed the measured gap, mostly an edge of absorption, by 0.7 eV on average, and was usually too wide.", "Coordinates of k are in the reciprocal axes of the conventional cell.", "The remaining notes are on the crystal's structure and ground state.", "r²SCAN can choose the wrong magnetic order, or give one to a crystal that really has none."], "caution": "The crystal's structure or ground state is in some doubt; see the notes after the results.", "structure": {"cell": {"a": 5.563, "b": 6.081, "c": 9.76, "beta": 123.83}, "sites": [["K", "2a", 0, 0, 0], ["Na", "4e", 0.2126, 0.0253, 0.7161], ["Cu", "2d", 0.5, 0, 0.5], ["F", "4e", 0.1911, 0.1486, 0.483], ["F", "4e", 0.2297, 0.7272, 0.8677], ["F", "4e", 0.4366, 0.1428, 0.3088]], "relaxed_in": "r²SCAN", "starting_structure": "a calculated one from the Alexandria database"}, "values": {"refractive_index_at_long_wavelengths": 1.49, "electronic_permittivity": 2.23, "refractive_index_at_589_nm": 1.52, "refractive_index_at_589_nm_by_polarisation": {"at 3° from a": 1.52, "along b": 1.52, "nearly perpendicular to the ab plane": 1.53}, "birefringence_at_long_wavelengths": 0.007, "birefringence_at_589_nm": 0.011, "abbe_number": 22, "onset_of_direct_absorption_at_1_per_μm_eV": 4.41, "onset_above_band_gap_eV": 0.23, "onset_of_direct_absorption_at_10_per_μm_eV": 4.48, "direct_absorption_at_589_nm_per_μm": 0, "efficiency_of_an_ideal_solar_cell_0.5_μm_thick_by_direct_absorption_percent": 0.0}, "ground_state": {"method": "r²SCAN", "program": "dft", "energy_above_hull_meV_per_atom": 46, "magnetic_order": "ferromagnetic", "kind_of_order_is_decided_in_this_method": false}, "notes_on_the_results": {"notes": ["Every transition is moved up by 1.63 eV, which makes the least direct gap 4.41 eV, as in HSE06. The band gap in HSE06 is 4.18 eV, and without a phonon or the flip of a spin nothing is absorbed between the two.", "The transition across r²SCAN's least direct gap, at the zone-boundary point k = (0, 0.5, 0.5), is forbidden or nearly so: its Kane energy 2|p|²/m is under 0.01 eV. The first transition at that point whose mean Kane energy is 1 eV or more lies 1.74 eV higher. But absorption is strong just above that gap, so the transition across the least direct gap doesn't describe the edge.", "The polarisations' onsets lie close together: their spread, from where one reaches 1 per μm to where all do, is 0.02 eV.", "Up to 11 eV, the mean ε₂, smoothed by 0.1 eV, has peaks of 2.4 at 5.0 eV and 3.4 at 6.5 eV.", "The remaining notes are on the crystal's structure and ground state.", "The magnetic order is undecided, since the lowest states are too close to rank with confidence.", "The gap depends on the order: in r²SCAN and on the same k-points, another state, with opposed spins and no net moment, has a gap that is 0.05 eV wider.", "Without a U, the gap in r²SCAN of a compound with moments on an open d shell can be several times too narrow."]}, "run_times": {"this_property": ["HSE06 single point with band energies (20 atoms, 36 k-points, bands at 8 k-points, spin-polarised): 2.5 min on 16 vCPUs (Intel Xeon).", "r²SCAN single point with independent-particle optics (20 atoms, 160 k-points, 150 bands, k·p interpolation between the k-points, spin-polarised): 66 s on 16 vCPUs (Intel Xeon).", "r²SCAN single point with independent-particle optics (20 atoms, 160 k-points, 1 k-point for the optics, 32 empty bands, spin-polarised): 64 s on 16 vCPUs (Intel Xeon).", "Together these used 74 vCPU-minutes."]}}